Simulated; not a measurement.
{"formula": "Ca3AgO4", "space_group": "Cmmm", "property": "altermagnetism and spin splitting", "method": {"name": "r²SCAN", "program": "dft", "known_error": "Its classing of a given order agreed with a second analysis for all 137 antiferromagnets in our tests, so it is as sure as the calculated order and structure."}, "notes": ["The remaining notes are on the crystal's structure and ground state.", "r²SCAN can choose the wrong magnetic order, or give one to a crystal that really has none."], "caution": "The crystal's structure or ground state is in some doubt; see the notes after the results.", "structure": {"cell": {"a": 6.83, "b": 9.195, "c": 3.449}, "sites": [["Ag", "2a", 0, 0, 0], ["Ca", "2b", 0.5, 0, 0], ["Ca", "4f", 0.25, 0.25, 0.5], ["O", "4h", 0.2713, 0, 0.5], ["O", "4i", 0, 0.2413, 0]], "relaxed_in": "r²SCAN", "starting_structure": "a calculated one from the Alexandria database"}, "values": {"is_altermagnet": false, "largest_spin_moment_within_a_sphere_μB": 0.37}, "ground_state": {"method": "r²SCAN", "program": "dft", "energy_above_hull_meV_per_atom": 68, "magnetic_order": "antiferromagnetic"}, "notes_on_the_results": {"notes": ["In the calculated order, spins are parallel out to 3.45 Å, and opposed in half of the Ag–Ag pairs at 5.73 Å and in half at 6.69 Å. The real crystal's pattern can be another.", "It isn't an altermagnet, since a translation takes one spin's atoms to the other's, which makes the two spins' bands the same at every k-point. None of the orders that were searched is one.", "The remaining notes are on the crystal's structure and ground state.", "Another structure of this formula, one from OQMD in space group Pm-3m, lies 61 meV per atom below the crystal.", "Without a U, the gap in r²SCAN of a compound with moments on an open d shell can be several times too narrow."]}}